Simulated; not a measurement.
{"formula": "La2Si2O7", "space_group": "P-1", "property": "core-level shift in X-ray photoemission", "of": {"line": "Si 2p", "reference": "silicon, in space group 227"}, "method": {"name": "r²SCAN without spin–orbit coupling, with a core electron taken out of one atom in a supercell of 88 atoms, and the valence electrons relaxed (ΔSCF). Our own script subtracts the reference crystal's result", "program": "VASP 6.6.1, with our DFT code and pydefect 0.10.1 for a charged supercell's images", "known_error": "In our tests on 16 lines of oxides with a gap, 11 shifts were 0.4 to 1.5 eV above the measured ones, by 1.1 on average, and the others, which were Ti's and those of the narrow-gap Bi₂O₂Se, were up to 0.8 below them."}, "notes": ["The hole leaves the supercell charged. The screening part includes a correction of +0.55 eV for its periodic images, with the electrons' permittivity of 3.4 to 3.5 that our DFT code gives in r²SCAN.", "Where Si is bonded to oxygen or fluorine, as here, its line is less sure than usual. In our tests on oxides, a second code's shifts differed from VASP's by 0.3 to 0.5 eV.", "Counted from the valence band's top, as the known error's measurements of such crystals are too, a shift tells as much of that top as of the atom's charge. Counted from the Fermi level, as most spectra are, the line would lie higher by up to that top's real distance from the conduction band. The top is r²SCAN's, whose error differs between kinds of state, so a small shift between two crystals with unlike tops may be the functional's.", "The reference is counted from its valence band's top, so the shift is higher than it would be from its Fermi level, by up to its gap. The reference's hole is corrected for its periodic images, and that is subtracted with it.", "The sites of Si are numbered as the structure lists them, and a value without a site is the mean over its atoms.", "A positive shift is a higher binding energy than the reference's. The initial-state part is from the level's depth in the ground state, and the screening part is positive where the hole is screened less well than in the reference. Satellites, vibrations and surfaces are left out.", "The level's depth is from the crystal's own cell, and the screening part from two runs of the supercell with the same settings, with the hole and without. There the hole's atom is a species of its own, and the others may have softer PAW files.", "The reference was calculated at its measured structure.", "The remaining notes are on the crystal's structure and ground state.", "The gap in r²SCAN is typically 20 to 30% too narrow, by our tests."], "structure": {"cell": {"a": 6.82, "b": 6.875, "c": 12.517, "alpha": 82.84, "beta": 88.3, "gamma": 88.88}, "sites": [["La", "2i", 0.0809, 0.3337, 0.1558], ["La", "2i", 0.2377, 0.7152, 0.3517], ["La", "2i", 0.3226, 0.2631, 0.8615], ["La", "2i", 0.3692, 0.8671, 0.6394], ["Si", "2i", 0.1625, 0.8141, 0.0885], ["Si", "2i", 0.1634, 0.1942, 0.4118], ["Si", "2i", 0.2268, 0.3956, 0.6068], ["Si", "2i", 0.4302, 0.7844, 0.8962], ["O", "2i", 0.0037, 0.3266, 0.9517], ["O", "2i", 0.0182, 0.8663, 0.6546], ["O", "2i", 0.0608, 0.9817, 0.1499], ["O", "2i", 0.0766, 0.4155, 0.7086], ["O", "2i", 0.0926, 0.2832, 0.5242], ["O", "2i", 0.2937, 0.6384, 0.8385], ["O", "2i", 0.2974, 0.3521, 0.3363], ["O", "2i", 0.2995, 0.9035, 0.9827], ["O", "2i", 0.3035, 0.5971, 0.5423], ["O", "2i", 0.3085, 0.67, 0.1655], ["O", "2i", 0.3072, 0.0053, 0.447], ["O", "2i", 0.3804, 0.3151, 0.045], ["O", "2i", 0.4026, 0.2505, 0.6531], ["O", "2i", 0.4886, 0.9621, 0.8039]], "relaxed_in": "r²SCAN", "starting_structure": "a measured one from the Crystallography Open Database"}, "values": {"binding_energy_from_the_valence_band_top_eV": 99.04, "binding_energy_shift_eV": 0.25, "initial_state_part_eV": -1.8, "screening_part_eV": 2.05, "binding_energy_from_the_valence_band_top_by_site_eV": {"Si1": 98.85, "Si2": 99.17, "Si3": 99.14, "Si4": 98.99}, "binding_energy_shift_by_site_eV": {"Si1": 0.06, "Si2": 0.38, "Si3": 0.35, "Si4": 0.2}, "initial_state_part_by_site_eV": {"Si1": -1.98, "Si2": -1.68, "Si3": -1.7, "Si4": -1.84}, "screening_part_by_site_eV": {"Si1": 2.04, "Si2": 2.05, "Si3": 2.05, "Si4": 2.05}, "counted_from": "the valence band's top", "reference_counted_from": "the valence band's top"}, "ground_state": {"method": "r²SCAN", "program": "our DFT code", "energy_above_hull_meV_per_atom": 0, "magnetic_order": "none"}, "run_times": {"this_property": ["Our DFT code, r²SCAN DFPT permittivity and Born charges with their ground state (44 atoms, 16 k-points, further k-points of its own for the field's response): 4 s on one H100 GPU.", "Our DFT code, r²SCAN DFPT permittivity and Born charges with their ground state (2 atoms, 9×9×9 k-mesh, further k-points of its own for the field's response): 3 s on 4 vCPUs (AMD EPYC).", "pydefect, image-charge correction, 2 runs: 2 s each on 4 vCPUs.", "Its runs, timed or not, include those on its reference."]}}